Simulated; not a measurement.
{"formula": "Cu4SnP10", "space_group": "R3m", "property": "relaxed structure and formation energy", "method": {"name": "r²SCAN", "program": "dft", "known_error": "On compounds other than oxides and halides in our tests, it missed measured formation enthalpies by 0.06 eV per atom and volumes by 1.6% on average. Its competing phases and elements may have used any of our builds. Put on one zero, their energies agreed within 0.13 meV per atom in nine of ten, but about one magnetic run in fifty ended in another state."}, "notes": ["A learned potential took the relaxation's first steps, and DFT finished it. No distortion of lower symmetry was looked for, except any that an order of spins or orbitals brings, so the crystal may be unstable against one.", "The values with spin–orbit coupling rest on a further run, with no atom moved. All the others leave it out.", "The hull is built from a list of measured and predicted phases of these elements, in the same method. Most of those were relaxed by a learned potential and then loosely by DFT, which in a few left the potential's cell as it was.", "In our tests the cohesive energies of 22 transition metals missed by 0.4 eV per atom on average, and a compound carries its elements' errors in proportion.", "A label such as Cu1 counts that element's sites, in the structure's order.", "The formation energy is relative to fcc Cu, grey Sn and black P (measured enthalpies usually start from red P or else from white P, which lies higher).", "Our list of phases has no other structure of this formula, so none was compared."], "caution": "Some of these results are doubtful; see the notes after them.", "structure": {"cell": {"a": 7.276, "c": 17.762}, "sites": [["Cu", "3a", 0, 0, 0], ["Cu", "9b", 0.1632, 0.8368, 0.2067], ["Sn", "3a", 0, 0, 0.4279], ["P", "3a", 0, 0, 0.873], ["P", "9b", 0.1631, 0.8369, 0.832], ["P", "9b", 0.1647, 0.8353, 0.7092], ["P", "9b", 0.1713, 0.8287, 0.3326]], "relaxed_in": "r²SCAN", "before_relaxation": {"source": "a calculated one from the Materials Project", "space_group": "R3m", "cell": {"a": 7.257, "c": 17.73}, "sites": [["Cu", "3a", 0, 0, 0], ["Cu", "9b", 0.1658, 0.8342, 0.2057], ["Sn", "3a", 0, 0, 0.4267], ["P", "3a", 0, 0, 0.8727], ["P", "9b", 0.163, 0.837, 0.8317], ["P", "9b", 0.1643, 0.8357, 0.709], ["P", "9b", 0.1719, 0.8281, 0.332]]}}, "values": {"formation_energy_eV_per_atom": -0.179, "energy_above_hull_meV_per_atom": 0, "cohesive_energy_eV_per_atom": 3.69, "band_gap_eV": 0.59, "gap_is_direct": false, "least_direct_gap_eV": 1.0, "density_g_per_cm3": 4.18, "volume_Å3_per_atom": 18.1, "magnetic_order": "none", "formation_energy_with_spin_orbit_eV_per_atom": -0.178, "band_gap_with_spin_orbit_eV": 0.59, "least_direct_gap_with_spin_orbit_eV": 1.0, "dimensions_of_bonding": 3, "is_polar": true, "nearest_neighbours_Å": {"P–P": 2.18, "Cu–P": 2.23, "Sn–P": 2.74}, "neighbours": {"Cu1": "4 P at 2.26 Å [CuP₄ tetrahedron]", "Cu2": "3 P (2 at 2.23 and 1 at 2.24 Å) and 1 Sn at 2.93 Å [CuP₃, with angles of 110 and 113°]", "Sn": "3 P at 2.74 Å and 3 Cu at 2.93 Å", "P1 and P3": "3 P at 2.18 to 2.20 Å and 1 Cu at 2.26 Å", "P2": "2 P at 2.18 Å and 2 Cu at 2.23 Å", "P4": "2 P at 2.20 Å, 1 Cu at 2.24 Å and 1 Sn at 2.74 Å"}, "shortest_distances_of_other_pairs_Å": {"Cu–Cu": 3.56}, "lowest_mixture_of_other_formulas": [{"formula": "Cu3SnP7", "space_group": "P2_1/m", "share_of_atoms": 0.733, "formation_energy_eV_per_atom": -0.154, "structure_is_by_analogy": true}, {"formula": "Cu2P7", "space_group": "C2/m", "share_of_atoms": 0.2, "formation_energy_eV_per_atom": -0.154, "structure_is_from": "the Materials Project"}, {"formula": "CuP2", "space_group": "P2_1/c", "share_of_atoms": 0.067, "formation_energy_eV_per_atom": -0.169, "structure_is_from": "the Materials Project"}], "energy_above_that_mixture_meV_per_atom": -24}, "notes_on_the_results": {"notes": ["With a gap as narrow as this crystal's, r²SCAN can put the wrong valley lowest, as it does in Ge.", "Through its 4 P, Cu1 shares no corner. Through its 3 P, Cu2 shares corners with 2 Cu (Cu–P–Cu 106°) and 1 Sn. Through its 3 P, Sn shares corners with 3 Cu.", "The relaxed crystal is itself among the listed phases, one from the Materials Project, and the Materials Project or the COD lists a sample in its space group.", "No moments survive from a start with parallel spins.", "The band gap is indirect, from Γ to the zone-boundary point k = (0, 0, 1.5). The least direct gap lies at the zone-boundary point k = (0.5, 0, 0.5). Here k is in the reciprocal axes of the conventional cell.", "At its size, the gap in r²SCAN is typically 20 to 40% too narrow, by our tests, and can be under half the real one."]}, "run_times": {"relaxation_and_ground_state": ["r²SCAN single point, 4 runs (15 atoms): from 11 s (50 k-points) to 25 s (6×6×6 k-mesh) on 4 vCPUs (AMD EPYC), summing to 72 s.", "r²SCAN relaxation (15 atoms, 4×4×4 k-mesh, 7 steps): 27 s on 4 vCPUs (AMD EPYC).", "r²SCAN single point with band energies, 2 runs (15 atoms, 108 k-points): 10 s (bands at 61 k-points) and 11 s (bands at 55 k-points) on 16 vCPUs (AMD EPYC).", "r²SCAN+SOC single point with band energies (15 atoms, 50 k-points, bands at 7 k-points): 12 s on 16 vCPUs (AMD EPYC).", "Together these used 15 vCPU-minutes."]}}